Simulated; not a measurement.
{"formula": "La3ZnSi3", "space_group": "Imm2", "property": "altermagnetism and spin splitting", "method": {"name": "r²SCAN", "program": "dft", "known_error": "Its classing of a given order agreed with a second analysis for all 137 antiferromagnets in our tests, so it is as sure as the calculated order and structure."}, "notes": ["The remaining notes are on the crystal's structure and ground state.", "r²SCAN can give a metal moments that are too large, or that the real one lacks, and can choose the wrong order."], "structure": {"cell": {"a": 4.085, "b": 4.49, "c": 18.725}, "sites": [["La", "2a", 0, 0, 0], ["La", "2a", 0, 0, 0.3711], ["La", "2b", 0, 0.5, 0.6815], ["Zn", "2b", 0, 0.5, 0.2502], ["Si", "2a", 0, 0, 0.5482], ["Si", "2a", 0, 0, 0.8203], ["Si", "2b", 0, 0.5, 0.1216]], "relaxed_in": "r²SCAN", "starting_structure": "a calculated one from the Alexandria database"}, "values": {"is_altermagnet": false, "largest_spin_moment_within_a_sphere_μB": 0.2}, "ground_state": {"method": "r²SCAN", "program": "dft", "energy_above_hull_meV_per_atom": 17, "magnetic_order": "antiferromagnetic"}, "notes_on_the_results": {"notes": ["In the calculated order, spins are parallel out to 6.07 Å, and opposed in 1/5 of the La1–La2 pairs at 6.96 Å and in none at 7.44 Å. An element's sites are numbered as they come in the structure. The real crystal's pattern can be another.", "It isn't an altermagnet, since a translation takes one spin's atoms to the other's, which makes the two spins' bands the same at every k-point. None of the orders that were searched is one."]}}